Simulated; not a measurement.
{"formula": "YScPdCu", "space_group": "Amm2", "property": "orbital make-up of the electronic states", "method": {"name": "r²SCAN, with Löwdin's projections of the states", "program": "our DFT code", "known_error": "In our tests on 61 crystals, our DFT code and VASP agreed within 0.05 eV on a centre and 1 point on a share nine times in ten, but another choice of orbitals often changes a share by 10 to 60% of itself, and typically moves a centre by 0.1 eV, or by 0.3 for an early metal's d and 0.7 for a metal's p."}, "notes": ["Our DFT code projects the states on free atoms' orbitals, made orthogonal by Löwdin's method, and our own script averages over energy, so counts and shares are approximate.", "A shell's centre is the mean energy of the middle 80% of its filled states, over all its element's atoms, and its marks are the means around their 10% and 90% points. Its count includes its share of the bonds, so a formally empty shell has one too.", "Energies are from the Fermi level, and states are counted down to −12 eV, or −17 for Y 4d and Sc 3d. A shell may have gaps between its marks, so its centre is a mean and needn't be a level. Weight in a distant band can pull a mark far out, and the centre too.", "Densities of states are of both spins, and are converged to about 5%, except beside narrow peaks and in dips. Those at the Fermi level are averaged over about 0.1 eV, so beside a steep edge they take in its tail.", "The rest of the states lies in shells that aren't named, such as most elements' outer s, or in no orbital, as between the atoms. Most metals' empty p shells aren't projected on, so their neighbours' counts and shares take in part of that weight.", "The d shells of Y and Sc are wide enough to take in part of the neighbours' states, so their weight in the filled states and at the Fermi level can be too high."], "values": {"filled_shells": {"Y 4d": {"electrons_per_atom": 2.2, "centre_eV": -2.19, "lower_mark_eV": -4.5, "upper_mark_eV": -0.3}, "Sc 3d": {"electrons_per_atom": 1.7, "centre_eV": -1.81, "lower_mark_eV": -4.2, "upper_mark_eV": -0.2}, "Pd 4d": {"electrons_per_atom": 9.3, "centre_eV": -3.65, "lower_mark_eV": -4.4, "upper_mark_eV": -2.6}, "Cu 3d": {"electrons_per_atom": 9.7, "centre_eV": -3.36, "lower_mark_eV": -4.1, "upper_mark_eV": -2.8}}, "states_at_the_fermi_level_per_eV_per_atom": 0.62, "mean_states_per_eV_per_atom_in_ranges_from_the_fermi_level": {"−1.5 to 0 eV": 0.48, "−0.3 to 0 eV": 0.62, "0 to 0.3 eV": 0.79, "0 to 1.5 eV": 1.03}, "shares_at_the_fermi_level_percent": {"Y 4d": 34, "Sc 3d": 32, "Pd 4d": 3, "Cu 3d": 3, "the rest": 28}, "states_at_the_fermi_level_per_eV_per_atom_of_its_element": {"Y 4d": 0.84, "Sc 3d": 0.79, "Pd 4d": 0.085, "Cu 3d": 0.065}}, "structure": {"cell": {"a": 4.409, "b": 3.582, "c": 10.186}, "sites": [["Y", "2a", 0, 0, 0], ["Sc", "2b", 0.5, 0, 0.2787], ["Pd", "2a", 0, 0, 0.7232], ["Cu", "2b", 0.5, 0, 0.5669]], "relaxed_in": "r²SCAN", "starting_structure": "a calculated one from the Alexandria database"}, "ground_state": {"method": "r²SCAN", "program": "our DFT code", "energy_above_hull_meV_per_atom": 46, "magnetic_order": "none"}, "notes_on_the_results": {"notes": ["Within 1.5 eV of the Fermi level the density of states, per eV and atom and averaged over about 0.1 eV, is highest (1.32) at +1.25 eV. Within 1.5 eV of the Fermi level it is lowest (0.14) at −1.45 eV."]}, "run_times": {"this_property": ["Our DFT code, r²SCAN single point with density of states (4 atoms, 968 k-points, 5,415-point k-mesh for the density of states): 27 s on 16 vCPUs (AMD EPYC)."]}}